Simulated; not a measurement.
{"formula": "C22H10Br2F4", "space_group": "P-1", "property": "Bader charges", "method": {"name": "r²SCAN+rVV10, with Bader's analysis of the density", "program": "our DFT code", "known_error": "In our tests on over 100 crystals, our DFT code's and VASP's mean charges of an element differed by 0.01 e in the median, and by about 0.3 e at most, in perchlorates, where our DFT code's match a calculation with all the electrons."}, "notes": ["Sites are numbered by element in the order of the structure's list, and are given only where an element's atoms differ by 0.05 e or more.", "A Bader charge is not an oxidation state: in a salt it's usually smaller, and in an alloy it also counts how the atoms share the space.", "Our own script averages the atoms' charges, and gives any maximum of the density on a bond between two like atoms of a non-metal or metalloid to those atoms.", "The remaining notes are on the crystal's structure and ground state.", "In a crystal of molecules, the gap in r²SCAN+rVV10 was typically 35 to 45% narrower than by G₀W₀ in our tests."], "structure": {"cell": {"a": 6.872, "b": 8.193, "c": 8.595, "alpha": 116.29, "beta": 89.99, "gamma": 102.22}, "sites": [["C", "2i", 0.0006, 0.4173, 0.1119], ["C", "2i", 0.071, 0.6911, 0.0632], ["C", "2i", 0.0721, 0.6093, 0.174], ["C", "2i", 0.3046, 0.1921, 0.5656], ["C", "2i", 0.3208, 0.1217, 0.6841], ["C", "2i", 0.3659, 0.3832, 0.6175], ["C", "2i", 0.3968, 0.2422, 0.8583], ["C", "2i", 0.4106, 0.1754, 0.9847], ["C", "2i", 0.4468, 0.5086, 0.7894], ["C", "2i", 0.4614, 0.4379, 0.9121], ["C", "2i", 0.4862, 0.2944, 0.153], ["H", "2i", 0.2433, 0.0967, 0.4318], ["H", "2i", 0.2745, 0.9723, 0.6426], ["H", "2i", 0.3494, 0.4378, 0.5254], ["H", "2i", 0.3569, 0.0268, 0.9439], ["H", "2i", 0.4949, 0.2412, 0.2476], ["Br", "2i", 0.0055, 0.6915, 0.7372], ["F", "2i", 0.1395, 0.8758, 0.1278], ["F", "2i", 0.1439, 0.718, 0.3407]], "relaxed_in": "r²SCAN+rVV10", "starting_structure": "a measured one from the Crystallography Open Database"}, "values": {"mean_charges_e": {"C": 0.1, "H": 0.06, "Br": 0.03, "F": -0.68}, "charges_of_unlike_sites_e": {"C1": 0.01, "C2": 0.65, "C3": 0.65, "C4": -0.04, "C5": -0.04, "C6": -0.05, "C7": -0.02, "C8": -0.04, "C9": -0.02, "C10": -0.03, "C11": -0.04}, "mean_basin_volumes_Å3": {"C": 10.0, "H": 6.7, "Br": 34.0, "F": 15.9}}, "ground_state": {"method": "r²SCAN+rVV10", "program": "our DFT code", "energy_above_hull_meV_per_atom": 241, "magnetic_order": "none"}, "run_times": {"this_property": ["Our DFT code, r²SCAN+rVV10 single point with Bader charges (38 atoms, 120 k-points): 27 s on 16 vCPUs (AMD EPYC)."]}}